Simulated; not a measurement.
{"formula": "Sc3Cu2Ga4", "space_group": "C2/m", "property": "optical response and colour of a metal", "method": {"name": "r²SCAN", "program": "dft", "known_error": "In our tests on 21 metals, its reflectance near 633 nm missed the measured one by 4 percentage points in the median, but by 19 to 28 in copper, TiN and AuAl₂, and in an earlier test by 38 in VN."}, "notes": ["The spectrum is that of independent particles, without local fields or spin–orbit coupling. The free electrons' damping isn't calculated, but taken as 0.1 eV. The transitions between bands are smeared by 0.1 eV, and their lifetimes, which would smooth peaks and dips, are left out.", "A reflectance is a flat surface's at normal incidence, and the colour is that of its mirror reflection in daylight. They and ε are means over polarisations. The film is free-standing and has that mean ε, and the sunlight is AM1.5G. The sphere is far smaller than the wavelength, and a value for a range is a mean over photon energy. The dip is the lowest clear local minimum from 390 to 750 nm, and its place is only rough.", "r²SCAN puts the filled d bands of Cu too high, so any transitions from them begin too low, in a true metal by some tenths of an eV.", "The lowest plasmon is taken as the first energy at which ε₁ rises through zero with an ε₂ under 2, or under 5 if that zero is sharp. The strongest peak of energy loss can lie far higher. Over 8 eV ε₁ often grazes zero, so the plasmon can be many eV wide, and another zero could have counted. Its energy hasn't been tested against measurement."], "structure": {"cell": {"a": 9.827, "b": 4.227, "c": 8.016, "beta": 114.4}, "sites": [["Sc", "2a", 0, 0, 0], ["Sc", "4i", 0.33, 0, 0.3444], ["Cu", "4i", 0.3972, 0, 0.7273], ["Ga", "4i", 0.04, 0, 0.3693], ["Ga", "4i", 0.2666, 0, 0.9234]], "relaxed_in": "r²SCAN", "starting_structure": "a calculated one from the Alexandria database"}, "values": {"unscreened_plasma_energy_of_free_electrons_eV": 3.67, "least_unscreened_plasma_energy_over_polarisations_eV": 3.28, "polarisation_of_plasmon_and_onset": "in the direction in which the crystal conducts best", "lowest_plasmon_eV": 14.25, "interband_onset_eV": null, "reflectance_percent": {"450 nm": 43, "550 nm": 46, "633 nm": 54, "650 nm": 55}, "permittivity_at_633_nm": {"ε1": -2.4, "ε2": 16}, "dip_in_reflectance": {"wavelength_nm": 410, "reflectance_percent": 43}, "interband_ε2": {"0.5 eV": 43, "0.75 eV": 30, "1 eV": 40, "1.25 eV": 30, "1.5 eV": 23, "2 eV": 15, "3 eV": 13, "5 eV": 11}, "plasmonic_quality_−ε1/ε2_at_633_nm": 0.16, "colour_CIELAB": {"L*": 74, "a*": 4, "b*": 4, "C*": 6}, "sunlight_absorbed_by_an_opaque_piece_percent": 45, "daylight_through_a_10_nm_film_percent": 33, "width_of_hyperbolic_range_eV": 0.0, "absorption_of_a_small_sphere_in_water_um2_per_um3": {"400 to 700 nm": 17, "700 to 1350 nm": 5.2}, "mean_interband_ε2_from_800_to_2500_nm": 32}, "ground_state": {"method": "r²SCAN", "program": "dft", "energy_above_hull_meV_per_atom": 17, "magnetic_order": "none"}, "notes_on_the_results": {"notes": ["The free electrons' plasma energy is 3.67 eV (4.2 perpendicular to the bc plane, 3.4 along c and 3.3 along b). The plasmon is given for light polarised in the direction in which the crystal conducts best. That polarisation's ε₁ first rises through zero at 0.75 eV, but with an ε₂ of 40 that is too damped to count as a plasmon. The lowest zero that is sharp, or has little loss, is the plasmon at 14.25 eV.", "For light polarised in the direction in which the crystal conducts best, the ε₂ of the transitions between bands is already over 1 at 0.3 eV, the lowest energy that is looked at, so no onset is given. A clear window, in which it stays under 1 just above the plasmon, is looked for only where the plasmon lies under 5 eV.", "At 633 nm, by axis, ε is −6.7 + 15i at 55° from c, −1.1 + 16i at 31° from a and 0.49 + 16i along b. Depending on the polarisation, the reflectance runs from 49 to 60%, a contrast of 10 points by the unrounded values.", "The absorption of a small sphere of it in water has no strong, clear peak between 0.5 and 5 eV, but rises to 48 μm² per μm³ by 5 eV. The sphere's plasmon needs ε₁ near −3.5 and a small ε₂.", "From 0.93 eV to 2.72 eV, ε₁ is negative for one polarisation and positive for another, and that is the widest of several such stretches. But to count as hyperbolic it has to be larger in size than ε₂ in both, and no such range is 0.05 eV wide. Within that stretch it comes nearest at 1.13 eV, where ε is −27 + 50i at 54° from a and 11 + 24i at 29° from c."]}, "run_times": {"this_property": ["r²SCAN single point with independent-particle optics (9 atoms, 400 k-points, 200-point k-mesh for the optics, 124 bands, k·p interpolation between the k-points): 2.1 min on 4 vCPUs (AMD EPYC)."]}}